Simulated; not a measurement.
{"formula": "LiGaSi2O6", "space_group": "C2/c", "property": "point defect", "of": {"defect": "Nd on Li's site"}, "method": {"name": "HSE06 supercell at one k-point, with the atoms held where r²SCAN left them after a search in PBEsol, and corrected for its size, with the 4f electrons of Nd held in the core, as many as Nd³⁺ has", "program": "VASP 6.6.1, with our DFT code for the band gap and the permittivities, and pydefect 0.10.1 for the correction", "known_error": "This sort of defect wasn't checked systematically, but donors' levels deeper than 0.1 eV were 0.3 eV from measured ones on average, and anion vacancies' 0.5 eV; any level at which the 4f shell of Nd gains or loses an electron is missing, and so is any charge that needs one."}, "notes": ["Charges from +2 to 0 were calculated, in a supercell of 80 atoms whose images lie 9.6 Å apart. There, at one mean-value k-point, away from Γ, VASP relaxed ten defect structures with PBEsol, and then, with r²SCAN, the best at each charge that the defect held. A relaxation stops, often at its first step in the second functional, once it is predicted to gain under 4 meV more in the first or 8 meV in the second, and that gain is counted. One that runs out of steps may have up to 50 meV left. The size correction (after Kumagai and Oba) uses a static permittivity of 7.3 to 9.6 by axis.", "The 4f electrons of Nd are held in the core, so any band edge, level or trapping that they would bring is left out.", "Only the nearest neighbours are listed, so longer bonds may be left out.", "The remaining notes are on the crystal's structure and ground state.", "The gap in r²SCAN is typically 20 to 30% too narrow, by our tests."], "caution": "Some of these results are doubtful; see the notes after them.", "values": {"host_band_gap_eV": 6.51, "stable_charges": [2, 1, 0], "further_charges_may_be_stable": true, "transition_levels": [{"charges": "+2/+1", "above_valence_band_eV": 5.67, "below_conduction_band_eV": 0.85}, {"charges": "+1/0", "above_valence_band_eV": null, "below_conduction_band_eV": null}]}, "structure": {"cell": {"a": 9.563, "b": 8.594, "c": 5.274, "beta": 110.34}, "sites": [["Li", "4e", 0, 0.243, 0.25], ["Ga", "4e", 0, 0.5987, 0.25], ["Si", "8f", 0.2026, 0.0912, 0.7383], ["O", "8f", 0.114, 0.4159, 0.1444], ["O", "8f", 0.133, 0.2616, 0.6707], ["O", "8f", 0.1432, -0.0034, 0.4537]], "relaxed_in": "r²SCAN", "starting_structure": "a measured one from the Crystallography Open Database"}, "ground_state": {"method": "r²SCAN", "program": "our DFT code", "energy_above_hull_meV_per_atom": 13, "magnetic_order": "none"}, "notes_on_the_results": {"notes": ["The perfect crystal gains by a distortion that a defect or a carrier set off in another calculation, so it is probably unstable at 0 K, and these numbers are for the undistorted form.", "VASP then ran HSE06 on two of the defect's structures and on the perfect cell, with the atoms held. Those are the states that were stable in r²SCAN or might become so, and the hybrid hasn't tested any other charge. The valence-band top is the perfect cell's highest level, moved by r²SCAN's step from its k-point to the true top, and the gap of 6.5 eV is HSE06's by our DFT code.", "As the Fermi level rises through the gap, the defect's charge goes from +2 to +1, then 0. (+2/+1) lies 5.67 eV above the valence-band top and 0.85 eV below the conduction-band bottom. (+1/0) isn't settled: at a charge of 0, a further electron may well be held like the one before it, but this method can't show by how much. It isn't known whether the defect can turn negative.", "Counting from the valence-band top, the study from r²SCAN's energies, in the same gap, has (+2/+1) at 4.94 eV; (+1/0) not settled. That study's energy at a charge of +1 isn't plain r²SCAN's, whose self-interaction tends to spread a carrier. The trapped electron's energy is taken from its orbital, as calculated in the same structure without that carrier. Not all of that study's levels are settled.", "At a charge of +2, it has 8 O at 2.34 to 2.69 Å, where Li had 6 O at 2.03 to 2.55 Å, and lies 0.4 Å off the site. At a charge of +1, with one unpaired electron and 54% of the atoms' spin on one Ga, it has 8 O at 2.29 to 2.78 Å, where Li had 6 O at 2.03 to 2.55 Å.", "With self-interaction taken out, the study in r²SCAN traps an electron 1.58 eV from the conduction-band bottom, at a charge of +1. Methods can differ by half an eV or more on such a carrier, even on one structure.", "HSE06 often makes so wide a gap too narrow, by a few tenths of an eV or, in the widest, by over 2 eV, so levels may lie further from one edge or both than is given, and one just inside the true gap may be missed.", "Another form of this crystal is 1 meV per atom lower, so this one may be unstable to a distortion that this supercell can't hold."]}, "run_times": {"this_property": ["Our DFT code, r²SCAN single point (20 atoms, 48 k-points): 9 s on 4 vCPUs (AMD EPYC).", "Our DFT code, HSE06 single point with band energies (20 atoms, 30 k-points, bands at 1 k-point): 46 s on 16 vCPUs (AMD EPYC).", "Our DFT code, r²SCAN single point with band energies (20 atoms, 96 k-points, bands at 4 k-points): 13 s on 4 vCPUs (AMD EPYC).", "Our DFT code, r²SCAN DFPT Γ-point phonons, permittivity and Born charges with their ground state (20 atoms, 48 k-points, further k-points of its own for the field's response): 27 s on 16 vCPUs (AMD EPYC).", "pydefect, finite-size charge corrections, 15 runs: 2 to 3 s each on 4 vCPUs (AMD EPYC), summing to 34 s.", "Its runs, timed or not, include those on the perfect crystal, and the semilocal search for the defect's structures."]}}